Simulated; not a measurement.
{"material": "amorphous SiO₂/largely crystalline HfO₂ with an oxide layer of 75% Y and 25% P", "family": "dipole layers between amorphous silica and largely crystalline hafnia", "design": {"dopant": "P", "codopant": "Y", "share": 75}, "added_cations_1e14_per_cm2": {"P": 1.81, "Y": 5.44}, "method": "Learned potentials made this structure. NEP89 quenched the two films, and PET-MAD relaxed them, and then, with every mass set to 25 u, melted the middle of the stack at 5000 K, held it at 3200 K for 4.5 ps, cooled it to 1400 K in 9 ps and then to 100 K, and relaxed it. r²SCAN at 500 eV (PAW, Γ point, dipole correction) then relaxed it for up to 12 steps, towards 0.12 eV/Å. Atoms tagged 0 stayed where the potentials put them, and those tagged 2 moved as one body. The undoped stacks' and crystalline oxides' values were calculated beforehand in the DFT code, with the same PAW files. A threshold shift is the vacuum step of a blank, which is the same stack with a layer of HfO₂, less this stack's. In trials with P alone, no chain of bonds joined the silica to the hafnia in 3 of 16 cells. The shift of such a cell is that of two separate faces with the oxide between them, and not of a bonded gate stack.", "check_against_measurements": "This method missed its check: for six elements, differences between mean shifts were 0.32 V off, where 0.25 was allowed and predicting no change gives 0.44. That supports a large change's direction, and not its size. The other quantities are unchecked. No measured shift was compared for P. Measured with Y alone, in other stacks: −0.14 V for 0.1 nm of its oxide, and −0.22 V for 0.7 nm (Zheng et al., IEEE Transactions on Electron Devices, 2022).", "limits": "There is no silicon channel, gate metal or fixed charge, and the layer was put at the interface by hand. The potentials have no explicit long-range electrostatics. PET-MAD's energies favour large dipoles more than r²SCAN's do, so it probably exaggerates differences between layers. The slab's free faces can set its gap. The melt's height is fixed by an assumed volume for each oxide, which the added thickness mostly repeats.", "note": "This is one small glass. Its step scatters from glass to glass by 0.6 to 1.2 V, depending on the layer, so only the mean of many is a prediction. A state's shares are as the DFT code divides it among the atoms, and another division would give other shares.", "zero_of_the_shifts": "The blank only adds HfO₂ to HfO₂, which should shift nothing, yet its vacuum step lies 0.26 ± 0.05 V from that of the stack with no layer, for an unknown cause. So the zero of these shifts is unsure by about that much, and those from the blank were mostly more negative than the measured ones.", "threshold_shift_of_all_cells_V": {"mean": -0.339, "standard_error": 0.076, "cells": 128, "mean_from_the_stack_with_no_layer": -0.074}, "r2SCAN": {"vacuum_step_hafnia_less_silica_eV": -1.667, "slab_gap_eV": 3.68, "highest_filled_state_shares": {"O": 0.95, "Si": 0.03, "Hf": 0.0, "Y": 0.03, "P": 0.0}, "lowest_empty_state_shares": {"O": 0.45, "Si": 0.0, "Hf": 0.5, "Y": 0.05, "P": 0.0}, "threshold_shift_V": -0.013, "largest_force_left_eV_per_angstrom": 0.103, "dopants": {"P": {"effective_coordination_number": 3.96, "oxygen_bond_angstrom": 1.544, "share_of_its_oxygens_on_Si": 0.25, "share_of_its_oxygens_on_Hf": 0.5}, "Y": {"effective_coordination_number": 4.99, "oxygen_bond_angstrom": 2.237, "share_of_its_oxygens_on_Si": 0.43, "share_of_its_oxygens_on_Hf": 0.61}}, "Si_O_Si_bridges": 41, "oxygens_on_one_Si": 14, "O_O_bonds": 0}, "structure_from_the_learned_potentials": {"cell_angstrom": [10.5, 10.5, 30.0], "elements": "O O Si O O Si O Si Si O O O Si O O O O O O O O O O Si O O O O O Si Si O Si Si O O O O Si O O O O Si Si O Si Si Si O O Si Si O Si O O O Si O O O Si O Si O O Si O O O Si O O Hf O O O Hf O Hf O O O O O O Hf O O Hf O O O O O Hf O Hf O Hf O Hf O Hf Hf O Hf Hf Hf O Hf O O Hf O O Hf O Hf O Hf O O O O O O O O Hf Hf O Hf O O O O Hf O Hf O O O O O O Y O O Y O O O O O P Y Y Y O O P O Y O", "tags": "1011100100000111101111000110011001011110001000101000001011010010000110101212212112111221121111211222112222122221212121221122122111121112222112121111111111111111111111", "positions_angstrom": [[6.473, 6.671, 10.886], [4.267, 9.809, 8.951], [2.261, 1.711, 11.462], [9.155, 3.436, 14.993], [1.543, 1.552, 16.409], [1.011, 0.326, 6.904], [6.202, 9.382, 7.031], [5.86, 1.071, 14.51], [4.406, 6.244, 7.373], [1.91, 1.123, 5.803], [3.037, 5.492, 7.763], [6.726, 3.792, 5.343], [10.164, 8.204, 6.791], [1.186, 6.562, 10.11], [8.38, 3.309, 11.881], [2.423, 0.399, 12.574], [6.54, 3.61, 9.986], [7.624, 4.59, 7.761], [2.146, 9.261, 10.577], [4.333, 1.614, 14.496], [2.937, 1.197, 10.108], [0.7, 1.98, 11.455], [8.337, 10.475, 8.021], [10.288, 6.881, 9.333], [7.386, 8.302, 9.07], [2.093, 4.164, 9.581], [7.555, 8.986, 11.57], [5.408, 3.419, 7.625], [9.9, 5.67, 8.327], [1.95, 9.311, 12.183], [7.268, 10.424, 12.203], [10.489, 1.35, 7.609], [3.357, 1.663, 6.329], [2.249, 5.439, 10.641], [8.288, 2.269, 6.69], [1.694, 4.936, 12.114], [3.77, 5.981, 10.919], [9.644, 8.99, 14.79], [7.617, 7.719, 10.535], [9.252, 4.658, 5.839], [2.946, 2.609, 7.61], [0.332, 9.541, 6.178], [2.668, 8.299, 13.096], [2.288, 4.052, 7.939], [7.985, 3.82, 6.371], [8.599, 2.178, 9.325], [2.531, 3.947, 13.099], [4.647, 9.438, 7.41], [2.795, 10.235, 9.454], [0.233, 6.815, 6.156], [1.908, 10.267, 8.128], [6.268, 4.406, 8.614], [8.918, 1.454, 7.928], [4.84, 5.424, 6.007], [4.081, 5.232, 15.502], [10.433, 8.205, 8.405], [0.263, 9.3, 12.469], [3.224, 2.85, 12.097], [7.622, 9.087, 7.685], [9.124, 7.078, 10.47], [4.16, 0.255, 6.557], [5.475, 5.844, 8.581], [7.67, 2.599, 10.602], [4.175, 7.852, 7.163], [10.364, 5.351, 6.795], [8.543, 8.26, 6.632], [1.026, 4.237, 6.938], [5.195, 6.152, 11.823], [5.148, 7.187, 13.037], [4.233, 2.712, 5.413], [7.097, 1.148, 11.172], [5.255, 3.833, 6.028], [7.87, 4.548, 20.365], [6.652, 0.738, 24.596], [6.824, 2.744, 20.584], [6.655, 4.237, 24.606], [1.401, 0.736, 24.597], [5.797, 0.779, 20.881], [2.696, 9.478, 24.228], [2.615, 7.533, 20.276], [6.499, 6.082, 20.516], [9.422, 2.486, 22.837], [0.557, 9.307, 18.725], [8.397, 7.652, 17.632], [3.312, 2.243, 18.391], [9.094, 7.738, 24.649], [6.7, 5.984, 22.645], [4.603, 0.843, 19.073], [5.367, 4.308, 20.912], [6.697, 9.488, 22.639], [1.43, 5.964, 20.441], [8.428, 9.809, 19.579], [6.006, 5.887, 18.535], [5.45, 7.778, 20.993], [6.701, 2.494, 22.643], [2.319, 4.696, 19.138], [9.577, 4.099, 19.393], [1.449, 5.982, 22.645], [2.699, 2.482, 24.23], [6.653, 7.739, 24.598], [6.692, 9.324, 20.512], [0.16, 4.351, 21.022], [7.948, 9.484, 24.223], [4.169, 9.48, 22.837], [0.035, 0.736, 23.123], [7.949, 2.484, 24.227], [3.216, 10.449, 20.048], [7.949, 5.985, 24.23], [2.698, 5.98, 24.232], [0.034, 7.735, 23.124], [3.842, 7.732, 24.655], [9.848, 0.788, 19.199], [3.847, 4.23, 24.657], [5.753, 5.066, 15.598], [5.283, 7.732, 23.127], [0.172, 7.762, 21.006], [4.171, 5.982, 22.844], [9.505, 7.908, 19.29], [1.4, 7.732, 24.6], [0.038, 4.235, 23.127], [9.352, 0.29, 17.252], [1.728, 9.307, 20.555], [9.093, 0.732, 24.648], [9.42, 9.486, 22.831], [10.323, 6.04, 19.072], [3.841, 0.727, 24.65], [1.451, 2.492, 22.644], [5.828, 2.518, 18.904], [8.571, 2.175, 19.869], [0.304, 0.405, 20.895], [7.012, 6.364, 16.768], [5.288, 4.234, 23.131], [3.558, 4.687, 14.065], [2.477, 1.147, 14.649], [0.265, 2.6, 18.647], [4.174, 2.484, 22.843], [1.447, 9.483, 22.641], [9.097, 4.233, 24.651], [5.283, 0.732, 23.125], [7.898, 7.526, 20.44], [1.785, 3.233, 17.462], [1.404, 4.234, 24.605], [6.303, 7.956, 16.007], [9.421, 5.985, 22.841], [1.524, 3.024, 13.998], [5.842, 9.772, 18.689], [6.888, 2.22, 14.154], [9.981, 2.472, 13.121], [6.076, 10.384, 13.31], [3.662, 6.73, 15.782], [4.329, 8.346, 14.585], [2.604, 9.839, 15.41], [3.45, 4.233, 16.641], [5.676, 4.715, 12.351], [0.281, 0.583, 14.256], [8.587, 5.706, 15.493], [9.97, 9.909, 13.644], [0.643, 9.894, 16.463], [4.412, 4.241, 18.703], [7.034, 4.26, 13.802], [6.038, 0.297, 15.895], [8.752, 0.213, 13.029], [9.355, 4.471, 16.11], [0.338, 4.545, 16.491], [7.395, 9.649, 17.03], [8.557, 4.274, 17.441]]}, "structure_after_r2SCAN": {"cell_angstrom": [10.5, 10.5, 30.0], "elements": "O O Si O O Si O Si Si O O O Si O O O O O O O O O O Si O O O O O Si Si O Si Si O O O O Si O O O O Si Si O Si Si Si O O Si Si O Si O O O Si O O O Si O Si O O Si O O O Si O O Hf O O O Hf O Hf O O O O O O Hf O O Hf O O O O O Hf O Hf O Hf O Hf O Hf Hf O Hf Hf Hf O Hf O O Hf O O Hf O Hf O Hf O O O O O O O O Hf Hf O Hf O O O O Hf O Hf O O O O O O Y O O Y O O O O O P Y Y Y O O P O Y O", "tags": "1011100100000111101111000110011001011110001000101000001011010010000110101212212112111221121111211222112222122221212121221122122111121112222112121111111111111111111111", "positions_angstrom": [[6.46, 6.663, 10.88], [4.267, 9.809, 8.951], [2.22, 1.705, 11.434], [9.069, 3.431, 14.94], [1.412, 1.521, 16.348], [1.011, 0.326, 6.904], [6.202, 9.382, 7.031], [5.797, 1.079, 14.472], [4.406, 6.244, 7.373], [1.91, 1.123, 5.803], [3.037, 5.492, 7.763], [6.726, 3.792, 5.343], [10.164, 8.204, 6.791], [1.183, 6.571, 10.098], [8.339, 3.298, 11.858], [2.378, 0.385, 12.538], [6.517, 3.595, 9.975], [7.624, 4.59, 7.761], [2.155, 9.24, 10.547], [4.261, 1.596, 14.459], [2.914, 1.195, 10.094], [0.661, 1.984, 11.435], [8.337, 10.475, 8.021], [10.288, 6.881, 9.333], [7.386, 8.302, 9.07], [2.077, 4.153, 9.574], [7.514, 8.972, 11.566], [5.408, 3.419, 7.625], [9.9, 5.67, 8.327], [1.904, 9.305, 12.138], [7.215, 10.416, 12.173], [10.489, 1.35, 7.609], [3.357, 1.663, 6.329], [2.223, 5.434, 10.618], [8.288, 2.269, 6.69], [1.64, 4.925, 12.076], [3.736, 5.991, 10.882], [9.61, 8.939, 14.666], [7.607, 7.71, 10.528], [9.252, 4.658, 5.839], [2.946, 2.609, 7.61], [0.332, 9.541, 6.178], [2.571, 8.285, 13.083], [2.288, 4.052, 7.939], [7.985, 3.82, 6.371], [8.599, 2.178, 9.325], [2.463, 3.936, 13.062], [4.647, 9.438, 7.41], [2.796, 10.233, 9.442], [0.233, 6.815, 6.156], [1.908, 10.267, 8.128], [6.268, 4.406, 8.614], [8.918, 1.454, 7.928], [4.84, 5.424, 6.007], [3.978, 5.219, 15.445], [10.433, 8.205, 8.405], [0.21, 9.321, 12.353], [3.173, 2.84, 12.083], [7.622, 9.087, 7.685], [9.115, 7.069, 10.471], [4.16, 0.255, 6.557], [5.475, 5.844, 8.581], [7.639, 2.582, 10.58], [4.175, 7.852, 7.163], [10.364, 5.351, 6.795], [8.543, 8.26, 6.632], [1.026, 4.237, 6.938], [5.15, 6.153, 11.78], [5.084, 7.181, 13.0], [4.233, 2.712, 5.413], [7.044, 1.133, 11.134], [5.255, 3.833, 6.028], [7.692, 4.502, 20.282], [6.449, 0.689, 24.498], [6.645, 2.705, 20.492], [6.452, 4.189, 24.508], [1.198, 0.687, 24.498], [5.596, 0.734, 20.795], [2.494, 9.43, 24.129], [2.413, 7.51, 20.162], [6.332, 6.042, 20.419], [9.219, 2.437, 22.739], [0.387, 9.279, 18.645], [8.264, 7.603, 17.545], [3.151, 2.225, 18.314], [8.891, 7.689, 24.55], [6.497, 5.936, 22.546], [4.425, 0.802, 18.989], [5.184, 4.273, 20.811], [6.494, 9.439, 22.541], [1.252, 5.927, 20.343], [8.216, 9.784, 19.426], [5.873, 5.856, 18.439], [5.265, 7.727, 20.895], [6.498, 2.446, 22.544], [2.163, 4.661, 19.054], [9.396, 4.064, 19.305], [1.246, 5.933, 22.546], [2.496, 2.433, 24.132], [6.45, 7.69, 24.499], [6.494, 9.276, 20.415], [-0.018, 4.309, 20.923], [7.746, 9.436, 24.124], [3.966, 9.432, 22.739], [-0.168, 0.687, 23.024], [7.746, 2.435, 24.128], [3.015, 10.443, 19.969], [7.746, 5.936, 24.131], [2.495, 5.931, 24.134], [-0.169, 7.686, 23.025], [3.639, 7.683, 24.556], [9.673, 0.764, 19.092], [3.644, 4.181, 24.558], [5.642, 5.035, 15.534], [5.08, 7.683, 23.028], [-0.021, 7.723, 20.92], [3.968, 5.934, 22.745], [9.338, 7.882, 19.209], [1.198, 7.683, 24.501], [-0.165, 4.186, 23.029], [9.232, 0.248, 17.142], [1.542, 9.279, 20.466], [8.891, 0.684, 24.549], [9.218, 9.437, 22.733], [10.154, 6.008, 18.985], [3.639, 0.678, 24.552], [1.248, 2.443, 22.545], [5.664, 2.47, 18.816], [8.387, 2.138, 19.76], [0.087, 0.359, 20.803], [6.876, 6.349, 16.684], [5.085, 4.186, 23.032], [3.482, 4.715, 13.996], [2.406, 1.127, 14.609], [0.095, 2.577, 18.551], [3.971, 2.436, 22.745], [1.244, 9.434, 22.542], [8.894, 4.184, 24.552], [5.08, 0.684, 23.026], [7.714, 7.5, 20.337], [1.63, 3.213, 17.384], [1.202, 4.186, 24.506], [6.203, 7.958, 15.92], [9.219, 5.936, 22.742], [1.464, 3.017, 13.979], [5.635, 9.716, 18.612], [6.81, 2.23, 14.091], [9.925, 2.461, 13.095], [6.028, 10.379, 13.287], [3.585, 6.72, 15.759], [4.243, 8.33, 14.548], [2.54, 9.833, 15.381], [3.312, 4.203, 16.55], [5.606, 4.707, 12.294], [0.234, 0.55, 14.185], [8.464, 5.708, 15.391], [9.923, 9.89, 13.551], [0.536, 9.85, 16.381], [4.264, 4.201, 18.602], [6.971, 4.266, 13.734], [5.986, 0.346, 15.876], [8.704, 0.215, 12.973], [9.231, 4.489, 16.035], [0.203, 4.583, 16.436], [7.266, 9.631, 17.012], [8.402, 4.294, 17.346]]}, "run_times": ["melt and quench of 2 cells with the learned potential PET-MAD, 64 runs (166 atoms): 2,109 to 5,119 s each on 4 vCPUs (AMD EPYC, Intel Xeon).", "r²SCAN relaxation, 128 runs (166 atoms): 110 to 1,414 s each on 16 vCPUs (AMD EPYC, Intel Xeon).", "HSE06 single point, 4 runs (166 atoms): 738 to 1,141 s each on 16 vCPUs (Intel Xeon)."]}